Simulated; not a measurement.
{"formula": "K4Ru2OCl10", "space_group": "I4/mmm", "property": "point defect", "of": {"defect": "K vacancy", "site": ["K", "4c", 0, 0.5, 0]}, "method": {"name": "HSE06 supercell at one k-point, with the atoms held where r²SCAN+rVV10 left them after a search in PBEsol, and corrected for its size", "program": "VASP 6.6.1, with our DFT code for the band gap and the permittivities, and pydefect 0.10.1 for the correction"}, "notes": ["Charges from +3 to −1 were calculated, in a supercell of 51 atoms whose images lie 9.8 Å apart. There, at one mean-value k-point, away from Γ, VASP relaxed 17 defect structures with PBEsol, and then, with r²SCAN+rVV10, the best at each charge that the defect held. A relaxation stops, often at its first step in the second functional, once it is predicted to gain under 4 meV more in the first or 8 meV in the second, and that gain is counted. One that runs out of steps may have up to 50 meV left. The size correction (after Kumagai and Oba) uses a static permittivity of 6.5 to 8.0 by axis. Of two sites it is on the one that is lowest at a charge of +1, by 0.21 eV in PBEsol. Its other charges were started only there, and on another site its levels may differ."], "caution": "Some of these results are doubtful; see the notes after them.", "structure": {"cell": {"a": 7.055, "c": 16.827}, "sites": [["K", "4c", 0, 0.5, 0], ["K", "4d", 0, 0.5, 0.25], ["Ru", "4e", 0, 0, 0.1059], ["O", "2a", 0, 0, 0], ["Cl", "4e", 0, 0, 0.2436], ["Cl", "16m", 0.2381, 0.2381, 0.114]], "relaxed_in": "r²SCAN+rVV10", "starting_structure": "a calculated one from the Materials Project"}, "values": {"host_band_gap_eV": 1.56, "stable_charges": null, "transition_levels": null}, "ground_state": {"method": "r²SCAN+rVV10", "program": "our DFT code", "energy_above_hull_meV_per_atom": 0, "magnetic_order": "none"}, "notes_on_the_results": {"notes": ["VASP then ran HSE06 on two of the defect's structures and on the perfect cell, with the atoms held. Those are the states that were stable in r²SCAN or might become so, and the hybrid hasn't tested any other charge. The valence-band top is the perfect cell's highest level, moved by r²SCAN's step from its k-point to the true top, and the gap of 1.6 eV is HSE06's by our DFT code.", "The study in r²SCAN has these doubts. At a charge of 0 the search missed a lower structure, that of the next charge, so its energy and levels aren't settled. That charge may be the lowest in mid-gap, so the energy there isn't settled. The charge +1 would be stable if its energy weren't taken to move with the valence-band top from r²SCAN to HSE06. In our runs HSE06 gave about two thirds of such defects a positive charge, so any level near that band may be wrong, and +1 may be stable. The hybrid ran only on its structures, so a level beside a charge of 0 isn't settled here either.", "The defect seems to be neutral at every Fermi level, with no level found in the gap. No positive state was found to be stable in the gap. No negative state was found to be stable in the gap.", "Counting from the valence-band top, the study from r²SCAN+rVV10's energies, in the same gap, has (0/−1) at 0.98 eV. Not all of that study's levels are settled.", "At a charge of 0, with one unpaired electron and 93% of the atoms' spin on six Ru, its 8 nearest Cl (at first 3.15 Å away) move by under 0.05 Å on average, and its 2 nearest O (at first 3.53 Å away) move about 0.05 Å inwards.", "At a charge of 0, HSE06 leaves a force of 2.3 eV/Å, net of any in the perfect cell, on an atom, so that state might gain up to some tenths of an eV by relaxing.", "At a charge of 0 the host's own atoms have taken moments in the hybrid, which the runs without spin lack. That can make it far too stable, so these levels and energies can't be trusted.", "In our runs such a defect very seldom keeps an odd electron at every Fermi level, so another stable charge and its level may well have been missed.", "The remaining notes are on the crystal's structure and ground state.", "At its size, the gap in r²SCAN+rVV10 is typically 20 to 40% too narrow, by our tests, and can be under half the real one."], "on_the_method": {"known_error": "This sort of defect wasn't checked systematically, but donors' levels deeper than 0.1 eV were 0.3 eV from measured ones on average, and anion vacancies' 0.5 eV."}}, "run_times": {"this_property": ["Our DFT code, r²SCAN single point, 2 runs (17 atoms): 10 s (32 k-points) and 21 s (147 k-points) on 4 vCPUs (AMD EPYC).", "Our DFT code, r²SCAN single point with band energies (17 atoms, 75 k-points, bands at 36 k-points): 9 s on 16 vCPUs (AMD EPYC).", "Our DFT code, r²SCAN single point with band energies (17 atoms, 75 k-points, bands at 14 k-points): 19 s on 4 vCPUs (AMD EPYC).", "Our DFT code, HSE06 single point with band energies (17 atoms, 32 k-points, bands at 1 k-point): 99 s on 16 vCPUs (AMD EPYC).", "Our DFT code, r²SCAN single point with band energies (17 atoms, 75 k-points, bands at 4 k-points): 17 s on 4 vCPUs (Intel Xeon).", "Our DFT code, r²SCAN DFPT Γ-point phonons, permittivity and Born charges with their ground state (17 atoms, 147 k-points, further k-points of its own for the field's response): 84 s on 16 vCPUs (AMD EPYC).", "pydefect, finite-size charge corrections, 19 runs: 2 to 4 s each on 4 vCPUs, summing to 51 s.", "Its runs, timed or not, include those on the perfect crystal, and the semilocal search for the defect's structures."]}}